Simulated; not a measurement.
{"formula": "K3Ce3TiSe8", "space_group": "R-3m", "property": "relaxed structure and formation energy", "method": {"name": "r²SCAN+rVV10", "program": "dft"}, "notes": ["A learned potential took the relaxation's first steps, and DFT finished it. No distortion of lower symmetry was looked for, except any that an order of spins or orbitals brings, so the crystal may be unstable against one.", "The hull is built from a list of measured and predicted phases of these elements, in the same method. Most of those were relaxed by a learned potential and then loosely by DFT, which in a few left the potential's cell as it was.", "In our tests the cohesive energies of 22 transition metals missed by 0.4 eV per atom on average, and a compound carries its elements' errors in proportion.", "A label such as Se1 counts that element's sites, in the structure's order.", "The formation energy is relative to bcc K, fcc Ce, ω-Ti (lower in r²SCAN+rVV10 than its usual form) and trigonal Se.", "Our list of phases has no other structure of this formula, so none was compared.", "r²SCAN leaves the 4f electron of trivalent Ce at the Fermi level, which can make an insulator a metal. A partly filled 4f shell has several states in r²SCAN, and a calculation can end in one that is up to 0.1 eV per atom above the lowest.", "r²SCAN+rVV10 can give a metal moments that are too large, or that the real one lacks, and can choose the wrong order.", "The moment on Ce is the spin alone, without the orbital moment, which opposes the spin and is usually larger."], "caution": "Some of these results are doubtful; see the notes after them.", "structure": {"cell": {"a": 8.423, "c": 23.005}, "sites": [["K", "9d", 0.5, 0, 0.5], ["Ce", "9e", 0.5, 0, 0], ["Ti", "3a", 0, 0, 0], ["Se", "6c", 0, 0, 0.2609], ["Se", "18h", 0.1488, 0.8512, 0.065]], "relaxed_in": "r²SCAN+rVV10", "before_relaxation": {"source": "a calculated one from the Alexandria database", "space_group": "R-3m", "cell": {"a": 8.42, "c": 23.438}, "sites": [["K", "9d", 0.5, 0, 0.5], ["Ce", "9e", 0.5, 0, 0], ["Ti", "3a", 0, 0, 0], ["Se", "6c", 0, 0, 0.2625], ["Se", "18h", 0.153, 0.847, 0.0641]]}}, "values": {"formation_energy_eV_per_atom": -1.818, "energy_above_hull_meV_per_atom": 65, "cohesive_energy_eV_per_atom": 4.64, "band_gap_eV": 0.0, "states_at_fermi_level_per_eV_per_atom": 0.44, "unenhanced_sommerfeld_coefficient_mJ_per_K2_per_mol_of_atoms": 1.04, "density_g_per_cm3": 4.29, "volume_Å3_per_atom": 31.41, "magnetic_order": "ferromagnetic", "kind_of_order_is_decided_in_this_method": false, "net_moment_μB_per_formula_unit": 3.0, "dimensions_of_bonding": 3, "is_polar": false, "nearest_neighbours_Å": {"Ti–Se": 2.64, "Ce–Se": 2.95, "K–Se": 3.26}, "neighbours": {"K": "6 Se (2 at 3.26 and 4 at 3.29 Å) [KSe₆ octahedron, angles 70 to 110°]", "Ce": "6 Se (2 at 2.95 and 4 at 2.97 Å) [CeSe₆ octahedron, angles 77 to 103°]", "Ti": "6 Se at 2.64 Å [TiSe₆ octahedron]", "Se1": "3 Ce at 2.95 Å and 3 K at 3.26 Å", "Se2": "1 Ti at 2.64 Å, 2 Ce at 2.97 Å and 2 K at 3.29 Å"}, "lowest_mixture_of_other_formulas": [{"formula": "KCeSe2", "space_group": "R-3m", "share_of_atoms": 0.8, "formation_energy_eV_per_atom": -2.028, "structure_is_by_analogy": true}, {"formula": "TiSe2", "space_group": "P-3m1", "share_of_atoms": 0.2, "formation_energy_eV_per_atom": -1.304, "structure_is_from": "the Materials Project"}], "energy_above_that_mixture_meV_per_atom": 65}, "notes_on_the_results": {"notes": ["The states at the Fermi level are averaged over about 0.1 eV. Its bands overlap so little that this average may be what gives it most of them, so they and the Sommerfeld coefficient are only rough.", "Another state ties with parallel spins, which are shown by convention.", "Through its 6 Se, Ce shares edges with 4 Ce and 2 Ti. Through its 6 Se, Ti shares edges with 6 Ce. That count leaves out K.", "The magnetic order is undecided, since the lowest states are too close to rank with confidence.", "Any gap is under 0.05 eV, as the valence and conduction bands touch or nearly do."], "on_the_method": {"known_error": "On compounds with a large volume per atom in our tests, it missed measured formation enthalpies by 0.06 eV per atom and volumes by 1.7% on average. Its competing phases and elements may have used any of our builds. Put on one zero, their energies agreed within 0.13 meV per atom in nine of ten, but about one magnetic run in fifty ended in another state."}}, "run_times": {"relaxation_and_ground_state": ["The learned potential PET-MAD, first guess at the structure, which DFT may not use (15 atoms): 12 s on 4 vCPUs (Intel Xeon).", "r²SCAN+rVV10 single point (15 atoms, 25 k-points, spin-polarised): 4.5 min on 4 vCPUs (Intel Xeon).", "r²SCAN+rVV10 single point, 7 runs (spin-polarised): from 99 s (15 atoms, 128 k-points, light settings) to 6.7 min (15 atoms, 6×6×6 k-mesh) on 16 vCPUs, summing to 22 min.", "r²SCAN+rVV10 single point (30 atoms, 108 k-points, spin-polarised): 20 min on 32 vCPUs (Intel Xeon).", "r²SCAN+rVV10 relaxation, with its SCF unconverged (15 atoms, 108 k-points, spin-polarised): 4.7 min on 16 vCPUs (Intel Xeon).", "r²SCAN+rVV10 relaxation (15 atoms, 108 k-points, spin-polarised, 6 steps): 18 min on 16 vCPUs (Intel Xeon).", "r²SCAN+rVV10 single point (15 atoms, 100 k-points, light settings): 30 s on 4 vCPUs (Intel Xeon).", "r²SCAN+rVV10 single point with band energies, 2 runs (15 atoms, 6×6×6 k-mesh, spin-polarised): 2.8 min (bands at 3 k-points) and 5.2 min (bands at 65 k-points) on 16 vCPUs (Intel Xeon).", "Together these used 25 vCPU-hours."]}}